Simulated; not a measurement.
{"formula": "PbCr3S5", "space_group": "C2/m", "property": "relaxed structure and formation energy", "method": {"name": "r²SCAN", "program": "our DFT code", "known_error": "On magnetic metals in our tests, it missed measured formation enthalpies by 0.08 eV per atom and volumes by 2% on average. Its competing phases and elements may have used any of our builds. Put on one zero, their energies agreed within 0.13 meV per atom in nine of ten, but about one magnetic run in fifty ended in another state."}, "notes": ["A learned potential took the relaxation's first steps, and DFT finished it. No distortion of lower symmetry was looked for, except any that an order of spins or orbitals brings, so the crystal may be unstable against one.", "The values with spin–orbit coupling rest on a further run, with no atom moved and the spins started along c. All the others leave it out. In our tests on six compounds, our DFT code and VASP differed by 0.01 eV per atom on average in the coupling's effect on the formation energy.", "The hull is built from a list of measured and predicted phases of these elements, in the same method. Most of those were relaxed by a learned potential and then loosely by DFT, which in a few left the potential's cell as it was.", "In our tests the cohesive energies of 22 transition metals missed by 0.4 eV per atom on average, and a compound carries its elements' errors in proportion.", "Without spin–orbit coupling, which lowers free atoms of Tl, Pb, Bi and Po, the cohesive energy is too high.", "The states at the Fermi level are averaged over about 0.1 eV.", "A label such as Cr1 counts that element's sites, in the structure's order.", "The formation energy is relative to fcc Pb, antiferromagnetic bcc Cr and orthorhombic S₈.", "Our list of phases has no other structure of this formula, so none was compared.", "Without a U, r²SCAN can turn an insulating sulfide or selenide with moments into a metal, as r²SCAN did GaV₄S₈ in our tests, though most such metals had no gap in HSE06 either.", "r²SCAN can give a metal moments that are too large, or that the real one lacks, and can choose the wrong order.", "r²SCAN's large moments on Cr made several metals' volumes over 5% too large in our tests."], "values": {"formation_energy_eV_per_atom": -0.947, "energy_above_hull_meV_per_atom": 8, "cohesive_energy_eV_per_atom": 4.06, "band_gap_eV": 0.0, "states_at_fermi_level_per_eV_per_atom": 0.23, "unenhanced_sommerfeld_coefficient_mJ_per_K2_per_mol_of_atoms": 0.55, "density_g_per_cm3": 4.97, "volume_Å3_per_atom": 19.43, "magnetic_order": "ferrimagnetic", "kind_of_order_is_decided_in_this_method": true, "net_moment_μB_per_formula_unit": 0.2, "formation_energy_with_spin_orbit_eV_per_atom": -0.936, "band_gap_with_spin_orbit_eV": 0.0, "states_at_fermi_level_with_spin_orbit_per_eV_per_atom": 0.23, "dimensions_of_bonding": 3, "is_polar": false, "nearest_neighbours_Å": {"Cr–S": 2.35, "Pb–S": 2.76}, "neighbours": {"Pb": "3 S (1 at 2.76, 1 at 2.80 and 1 at 3.20 Å, the nearest two 84° apart) and 2 Pb at 3.48 Å [PbS₃, flat, with angles of 84, 108 and 168°]", "Cr1 and Cr2": "6 S at 2.39 to 2.43 Å [CrS₆ octahedron, angles 86 to 94°]", "Cr3 and Cr4": "6 S at 2.35 to 2.51 Å and 1 Cr at 2.90 Å [CrS₆ octahedron, angles 84 to 95°]", "S1": "5 Cr (1 at 2.42, 2 at 2.46 and 2 at 2.51 Å)", "S2": "3 Cr (2 at 2.35 and 1 at 2.43 Å) and 1 Pb at 3.20 Å", "S3 and S4": "3 Cr at 2.38 to 2.42 Å and 1 Pb at 2.76 to 2.80 Å", "S5": "4 Cr (3 at 2.40 and 1 at 2.44 Å)"}, "lowest_mixture_of_other_formulas": [{"formula": "PbCr5S8", "space_group": "C2/m", "share_of_atoms": 0.933, "formation_energy_eV_per_atom": -0.992, "structure_is_by_analogy": true}, {"formula": "PbS", "space_group": "Fm-3m", "share_of_atoms": 0.044, "formation_energy_eV_per_atom": -0.666, "structure_is_from": "the Materials Project"}, {"formula": "Pb", "share_of_atoms": 0.022}], "energy_above_that_mixture_meV_per_atom": 8}, "structure": {"cell": {"a": 19.611, "b": 3.477, "c": 11.964, "beta": 120.97}, "sites": [["Pb", "4i", 0.2607, 0, 0.1658], ["Cr", "2a", 0, 0, 0], ["Cr", "2c", 0, 0, 0.5], ["Cr", "4i", 0.337, 0, 0.6142], ["Cr", "4i", 0.4905, 0, 0.23], ["S", "4i", 0.0769, 0, 0.3935], ["S", "4i", 0.0867, 0, 0.9108], ["S", "4i", 0.2442, 0, 0.3818], ["S", "4i", 0.424, 0, 0.35], ["S", "4i", 0.4202, 0, 0.8511]], "relaxed_in": "r²SCAN", "before_relaxation": {"source": "a guess, made by putting other elements into another crystal's structure, and relaxing or resizing it with learned potentials", "space_group": "C2/m", "cell": {"a": 19.922, "b": 3.482, "c": 12.036, "beta": 122.02}, "sites": [["Pb", "4i", 0.2595, 0, 0.1642], ["Cr", "2a", 0, 0, 0], ["Cr", "2c", 0, 0, 0.5], ["Cr", "4i", 0.3362, 0, 0.612], ["Cr", "4i", 0.4864, 0, 0.2301], ["S", "4i", 0.0777, 0, 0.3956], ["S", "4i", 0.0869, 0, 0.915], ["S", "4i", 0.2423, 0, 0.3797], ["S", "4i", 0.4228, 0, 0.3501], ["S", "4i", 0.4244, 0, 0.8479]]}}, "notes_on_the_results": {"notes": ["Through its 3 S, Pb shares corners with 9 Cr. Through its 6 S, each Cr shares a face with 0 to 1 Cr, edges with 4 to 6 Cr, and corners with 2 to 4 Pb and 2 to 6 Cr (Cr–S–Cr 130 to 131°).", "Its electrons could fill whole bands, but these overlap the next by at least 1.88 eV."]}, "run_times": {"relaxation_and_ground_state": ["The learned potential PET-OMat, first guess at the structure, which DFT may not use (18 atoms): 11 s on 4 vCPUs (Intel Xeon).", "Our DFT code, r²SCAN single point (18 atoms, 40 k-points, spin-polarised): 43 s on 4 vCPUs (Intel Xeon).", "Our DFT code, r²SCAN single point, 45 runs: from 7 s (18 atoms, 144 k-points, spin-polarised, light settings) to 2.5 min (36 atoms, 150 k-points, spin-polarised) on 16 vCPUs, summing to 22 min.", "Our DFT code, r²SCAN relaxation, 3 runs (spin-polarised): from 39 s (18 atoms, 135 k-points, 7 steps) to 3.4 min (36 atoms, 90 k-points, 5 steps) on 16 vCPUs (Intel Xeon), summing to 4.8 min.", "Our DFT code, r²SCAN single point with band energies (18 atoms, 300 k-points, bands at 180 k-points, spin-polarised): 66 s on 16 vCPUs (Intel Xeon).", "Our DFT code, r²SCAN single point with density of states (18 atoms, 81 k-points, 648-point k-mesh for the density of states, spin-polarised): 21 s on 16 vCPUs (Intel Xeon).", "Our DFT code, r²SCAN+SOC single point with density of states (18 atoms, 81 k-points, 648-point k-mesh for the density of states): 1.9 min on 16 vCPUs (Intel Xeon).", "Together these used 8.2 vCPU-hours."]}}